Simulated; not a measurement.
{"formula": "Rb2Cu2TiS4", "space_group": "P4_2/mcm", "property": "an insulator's optical gap, which is its quasiparticle gap less the exciton's binding", "method": {"name": "G₀W₀ with the Bethe–Salpeter equation, starting from the crystal as relaxed in r²SCAN", "program": "dft", "as_run": ["Optical gap by G₀W₀ and the Bethe–Salpeter equation, in the DFT code, from r²SCAN's states on its structure from r²SCAN. Spin–orbit coupling, phonons and the ions' screening are left out."], "by_quantity": ["optical gap: G₀W₀ and the Bethe–Salpeter equation, for the lowest exciton, which may be dark or indirect; estimated for the indirect exciton, with the direct one at 2.73 eV"], "in_general": "The lowest singlet exciton's binding energy is taken off G₀W₀'s gap from r²SCAN. Spin–orbit coupling, phonons and the ions' screening are left out. The result missed 45 measured optical gaps above 3 eV by 0.4 eV on average, against HSE06's 0.8. It averaged 0.3 eV too low above 5 eV. Those tests extrapolated the basis, where this calculation takes the DFT code's correction for it, and their errors needn't hold where compact d or f levels form a band edge. The DFT code calculates the quasiparticle levels and solves the equation. Our own scripts extrapolate both in k-points, apply the DFT code's correction for the incomplete basis, subtract the binding from the gap, and use the Wannier–Mott formula for an exciton that is too wide.", "caveats": ["No parameter was fitted to measurement, but r²SCAN is G₀W₀'s usual start here because it came nearest to measured gaps in tests, which may have included this crystal."]}, "notes": ["Optical gap by G₀W₀ and the Bethe–Salpeter equation, in the DFT code, from r²SCAN's states on its structure from r²SCAN. Spin–orbit coupling, phonons and the ions' screening are left out."], "caution": "Some of these results are doubtful; see the notes after them.", "structure": {"cell": {"a": 5.591, "c": 13.294}, "sites": [["Rb", "4i", 0.2611, 0.2611, 0], ["Cu", "4e", 0, 0.5, 0.25], ["Ti", "2b", 0, 0, 0.25], ["S", "8o", 0.2387, 0.2387, 0.3454]], "relaxed_in": "r²SCAN", "starting_structure": "a measured one from the Crystallography Open Database"}, "values": {"optical_gap_by_G₀W₀_and_the_Bethe–Salpeter_equation_in_eV": "2.46 (estimated for the indirect exciton, with the direct one at 2.73 eV)", "energy_of_the_lowest_direct_exciton_by_G₀W₀_and_the_Bethe–Salpeter_equation_in_eV": 2.73, "excess_of_the_least_direct_gap_over_the_band_gap_by_G₀W₀_before_the_exciton_in_eV": 0.27, "binding_energy_of_the_exciton_that_the_optical_gap_counts_in_eV": 0.52, "band_gap_by_G₀W₀_before_the_exciton_in_eV": 2.98, "is_found_to_have_a_dark_or_weak_lowest_exciton_with_no_bright_line_within_0.4_eV_(counted_as_no_if_its_brightness_isn't_calculated)": false}, "notes_on_the_results": {"notes": ["Band gap by G₀W₀: 2.98 eV, indirect, from M to Γ. The least direct gap is 3.25 eV, at Γ.", "On r²SCAN's bands, all moved by one shift, the equation binds the lowest singlet exciton by 0.67 eV below the least direct gap, with an electronic permittivity of 4.59 in the random-phase approximation, after numerical corrections to the 0.64 and 0.64 eV that meshes of 32 and 64 k-points give. On G₀W₀'s own levels, by a run on a coarse mesh, that becomes 0.52 eV.", "The lowest singlet (2 states alike) is dark, with an oscillator strength under 0.0001 per nm³. It sets the optical gap all the same, since it can still absorb a little, by itself or with a phonon. Where the first bright line lies isn't settled.", "Optical gap: 2.46 eV, with a numerical error of about 0.26 eV. That error's share from the basis isn't measured for this crystal, but is taken as 40% of G₀W₀'s correction for it, and at least 0.25 eV. The optical gap is an estimate of the indirect exciton's energy. Only the direct exciton is calculated, which lies at 2.73 eV, and the indirect one is taken to be bound as strongly. A compact exciton gains less from an indirect gap, so the real edge may lie somewhat higher. Light makes an indirect exciton only with a phonon, so absorption begins weakly.", "The compact d levels of Cu and Ti converge very slowly with the basis in GW, so where they form a band edge, the gap rests on the DFT code's correction for that basis, and may be off by a few tenths of an eV. But its accuracy isn't established for Ti, where the error may be larger."], "on_the_method": {"caveats": ["The optical gap is an estimate of the indirect exciton's energy.", "The compact d levels of Cu and Ti converge very slowly with the basis in GW, so where they form a band edge, the gap rests on the DFT code's correction for that basis, and may be off by a few tenths of an eV. But its accuracy isn't established for Ti, where the error may be larger."], "uncertainty_of_the_calculation": {"optical gap": "0.26 eV"}}}, "run_times": {"this_calculation": ["G₀W₀@r²SCAN quasiparticle energies with their ground state (18 atoms, 8 k-points, 1,036 bands, 100 eV screening cutoff): 42 s on 4 vCPUs (AMD EPYC).", "G₀W₀@r²SCAN quasiparticle energies with their ground state (18 atoms, 16 k-points, 1,036 bands, 100 eV screening cutoff): 25 s on 16 vCPUs (AMD EPYC).", "G₀W₀@r²SCAN quasiparticle energies without the basis correction, with their ground state (18 atoms, 16 k-points, 1,036 bands, 100 eV screening cutoff): 61 s on 4 vCPUs (Intel Xeon).", "G₀W₀@r²SCAN quasiparticle energies with the basis correction, with their ground state (18 atoms, 16 k-points, 620 bands, 101 eV screening cutoff): 52 s on 4 vCPUs (Intel Xeon).", "r²SCAN single point with band energies (18 atoms, 100 k-points, bands at 53 k-points): 19 s on 16 vCPUs (AMD EPYC).", "r²SCAN single point with band energies (18 atoms, 100 k-points, bands at 9 k-points): 13 s on 4 vCPUs (AMD EPYC).", "r²SCAN DFPT permittivity and Born charges with their ground state (18 atoms, 64 k-points, 240-point k-mesh for the field's response in a reduced basis): 4.4 min on 16 vCPUs (AMD EPYC).", "BSE@r²SCAN singlet and triplet excitons with their ground state and RPA screening, 4 runs (18 atoms, 28 valence and 12 conduction bands, 334 empty bands in the screening, 50 eV screening cutoff): from 29 s (16 k-points) to 3.6 min (64 k-points) on 16 vCPUs, summing to 7.2 min.", "BSE@r²SCAN singlet and triplet excitons with their ground state and RPA screening (18 atoms, 16 k-points, 44 valence and 47 conduction bands, 1,089 empty bands in the screening, 110 eV screening cutoff): 2.3 min on 32 vCPUs (AMD EPYC).", "BSE@G₀W₀@r²SCAN singlet exciton with its quasiparticle energies and ground state (18 atoms, 32 k-points, 28 valence and 12 conduction bands, 944 empty bands in the screening, 100 eV screening cutoff): 47 min on 16 vCPUs (Intel Xeon).", "Together these used 17 vCPU-hours."]}}